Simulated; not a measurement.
{"formula": "ScIr", "space_group": "Pm-3m", "property": "surface energy and work function", "of": {"face": "(1 0 0)", "termination": "half a plane of Ir, with Sc at 1.61 Å beneath it as cut"}, "method": {"name": "r²SCAN on a slab", "program": "dft", "known_error": "In our r²SCAN tests, work functions were 0.2 eV too low on average and up to 0.7 (37 faces of 16 crystals), and five elements' mean surface energies within 21% of measurement; compounds' are untested."}, "notes": ["The surface stress is rough: in our test on one face of a metal, it went from 0.8 to 1.9 N/m with the mesh and the thickness.", "The cut leaves half of one plane on each side, and a face that ends in a whole plane can have very different values.", "The cut breaks 38.8 Sc–Ir (2.78 Å), 29.1 Ir–Ir (3.21 Å) and 9.7 Sc–Sc (3.21 Å) bonds per nm², for the two new faces together.", "The slab is bare and stoichiometric. A learned potential (PET-OMat) chose its cut and starting positions, from which r²SCAN relaxed it. A reconstruction may have been missed, and no other thickness was tried.", "The values leave out spin–orbit coupling."], "structure": {"cell": {"a": 3.212}, "sites": [["Sc", "1a", 0, 0, 0], ["Ir", "1b", 0.5, 0.5, 0.5]], "relaxed_in": "r²SCAN", "starting_structure": "a measured one from the Crystallography Open Database", "slab": {"atoms": 20, "thickness_A": 16.1, "surface_cell": {"a": 4.54, "b": 4.54, "gamma": 90.0}}}, "values": {"surface_energy_J_per_m2": 2.29, "work_function_eV": 3.65, "tensile_surface_stress_averaged_over_directions_N_per_m": 1.6, "outer_atoms_move_out_from_slab_middle_A": {"Ir": -0.3}}, "ground_state": {"method": "r²SCAN", "program": "dft", "energy_above_hull_meV_per_atom": 0, "magnetic_order": "none"}, "notes_on_the_results": {"notes": ["Another cut of this face gives 2.72 J/m², as the mean of its two sides.", "Another cut of this face gives 2.51 J/m²."]}, "run_times": {"this_property": ["The learned potential PET-OMat, first guess at the structure, which DFT may not use (2 atoms): 15 s on 4 vCPUs (AMD EPYC).", "The learned potential PET-OMat, screening and relaxations of candidate slabs, 3 runs (at most 112 atoms): from 20 s (1 face) to 50 s (7 faces) on 16 vCPUs, summing to 91 s.", "r²SCAN relaxation in a fixed cell (14 atoms, 96 k-points, cell with vacuum, 5 steps): 60 s on 4 vCPUs (Intel Xeon Platinum 8488C).", "r²SCAN relaxation in a fixed cell, 5 runs (cell with vacuum): from 13 s (10 atoms, 144 k-points, 4 steps) to 49 s (32 atoms, 40 k-points, 5 steps) on 16 vCPUs (AMD EPYC), summing to 1.9 min.", "r²SCAN single point, 4 runs (cell with vacuum): from 16 s (14 atoms, 204 k-points) to 50 s (32 atoms, 84 k-points) on 16 vCPUs (AMD EPYC), summing to 1.7 min.", "r²SCAN single point, 7 runs: from 10 s (2 atoms, 6,069 k-points) to 49 s (16 atoms, 144 k-points, cell with vacuum) on 4 vCPUs, summing to 2.7 min.", "Together these used 98 vCPU-minutes.", "These runs were for 6 cuts of its faces together."]}}